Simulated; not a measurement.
{"formula": "Rb3CeSc3Se8", "space_group": "R-3m", "property": "spin–orbit splittings at the band edges", "method": {"name": "r²SCAN with spin–orbit coupling", "program": "dft", "known_error": "In our tests on 11 semiconductors with no atom heavier than tellurium, r²SCAN's split-off energies were typically 5% under the measured ones (in Carrier and Wei, arXiv:cond-mat/0403409), while its gaps are usually too narrow, and its spin splittings have had only one test against measurement (Sakano et al., arXiv:1205.3005)."}, "notes": ["The bands, and so the gap, were made self-consistent with spin–orbit coupling, with no atom moved.", "The crystal has an inversion, which with time reversal keeps every level twofold, so no band's spins are split.", "Coordinates of k are in the reciprocal axes of the conventional cell.", "The remaining notes are on the crystal's structure and ground state.", "r²SCAN leaves the 4f electron of trivalent Ce at the Fermi level, which can make an insulator a metal. A partly filled 4f shell has several states in r²SCAN, and a calculation can end in one that is up to 0.1 eV per atom above the lowest."], "caution": "Some of these results are doubtful; see the notes after them.", "values": {"r²SCAN_gap_without_the_coupling_eV": 1.01, "r²SCAN_gap_with_the_coupling_eV": 0.86, "valence_top_at": "Γ", "conduction_bottom_at": "zone-boundary point k = (0, 0.5, 1)", "valence_spin_splitting_meV": 0, "valence_spin_splitting_coefficient_α_eV_Å": 0, "conduction_spin_splitting_meV": 0, "conduction_spin_splitting_coefficient_α_eV_Å": 0}, "structure": {"cell": {"a": 7.999, "c": 23.849}, "sites": [["Rb", "9d", 0.5, 0, 0.5], ["Ce", "3a", 0, 0, 0], ["Sc", "9e", 0.5, 0, 0], ["Se", "6c", 0, 0, 0.2713], ["Se", "18h", 0.1598, 0.8402, 0.6029]], "relaxed_in": "r²SCAN+rVV10", "starting_structure": "a calculated one from the Alexandria database"}, "ground_state": {"method": "r²SCAN+rVV10", "program": "dft", "energy_above_hull_meV_per_atom": 16, "magnetic_order": "none"}, "notes_on_the_results": {"notes": ["Without the coupling, the valence edge at Γ has three levels within 413 meV. With it, the second pair of levels there lies 151 meV lower than the first, and the third 555 meV lower. The closest fit to one threefold level has a split-off energy of 282 meV. That doesn't count as a value, since levels so far apart may be unrelated, and fit by chance.", "Without the coupling, the conduction edge isn't a threefold level that lies clear of the other bands, so it gets no split-off energy.", "The remaining notes are on the crystal's structure and ground state.", "At its size, the gap in r²SCAN+rVV10 is typically 20 to 40% too narrow, by our tests, and can be under half the real one.", "Its Ce comes out tetravalent, with no moment, which is doubtful in a compound without N, O, F or Cl: in our tests Ce was trivalent in all 30 such compounds that had a gap and a measured structure, though most of their formulas ask for that. So the real crystal, if it exists, may have moments on Ce, and then a narrower gap or none, whatever the method's usual error."]}, "run_times": {"this_property": ["r²SCAN single point, 2 runs (15 atoms): 14 s (25 k-points) and 21 s (108 k-points) on 4 vCPUs (Intel Xeon).", "r²SCAN single point with band energies, 2 runs (15 atoms, 25 k-points): 17 s (bands at 21 k-points) and 26 s (bands at 13 k-points) on 4 vCPUs (Intel Xeon).", "r²SCAN+SOC single point with band energies (15 atoms, 25 k-points, with a search for the band edges over many further k-points): 22 s on 16 vCPUs (Intel Xeon).", "Together these used 11 vCPU-minutes."]}}